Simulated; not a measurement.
{"formula": "Ca2Pt4Zn5", "space_group": "Fmmm", "property": "relaxed structure and formation energy", "method": {"name": "r²SCAN", "program": "our DFT code", "known_error": "On alloys and other crystals with few anions or none in our tests, it missed measured formation enthalpies by 0.05 eV per atom and volumes by 1.5% on average. Its competing phases and elements may have used any of our builds. Put on one zero, their energies agreed within 0.13 meV per atom in nine of ten, but about one magnetic run in fifty ended in another state."}, "notes": ["A learned potential took the relaxation's first steps, and DFT finished it. No distortion of lower symmetry was looked for, except any that an order of spins or orbitals brings, so the crystal may be unstable against one.", "The values with spin–orbit coupling rest on a further run, with no atom moved. All the others leave it out. In our tests on six compounds, our DFT code and VASP differed by 0.01 eV per atom on average in the coupling's effect on the formation energy.", "The hull is built from a list of measured and predicted phases of these elements, in the same method. Most of those were relaxed by a learned potential and then loosely by DFT, which in a few left the potential's cell as it was.", "In our tests the cohesive energies of 22 transition metals missed by 0.4 eV per atom on average, and a compound carries its elements' errors in proportion.", "The states at the Fermi level are averaged over about 0.1 eV.", "A label such as Zn1 counts that element's sites, in the structure's order.", "The formation energy is relative to fcc Ca, fcc Pt and hcp Zn.", "Our list of phases has no other structure of this formula, so none was compared."], "structure": {"cell": {"a": 5.377, "b": 9.462, "c": 15.873}, "sites": [["Ca", "8i", 0, 0, 0.3503], ["Pt", "16m", 0, 0.1554, 0.1272], ["Zn", "4a", 0, 0, 0], ["Zn", "8e", 0.25, 0.25, 0], ["Zn", "8f", 0.25, 0.25, 0.25]], "relaxed_in": "r²SCAN", "before_relaxation": {"source": "a calculated one from the Alexandria database", "space_group": "Fmmm", "cell": {"a": 5.436, "b": 9.446, "c": 16.204}, "sites": [["Ca", "8i", 0, 0, 0.3521], ["Pt", "16m", 0, 0.1572, 0.127], ["Zn", "4a", 0, 0, 0], ["Zn", "8e", 0.25, 0.25, 0], ["Zn", "8f", 0.25, 0.25, 0.25]]}}, "values": {"formation_energy_eV_per_atom": -0.69, "energy_above_hull_meV_per_atom": 74, "cohesive_energy_eV_per_atom": 3.8, "band_gap_eV": 0.0, "states_at_fermi_level_per_eV_per_atom": 0.23, "unenhanced_sommerfeld_coefficient_mJ_per_K2_per_mol_of_atoms": 0.54, "density_g_per_cm3": 9.77, "volume_Å3_per_atom": 18.35, "magnetic_order": "none", "formation_energy_with_spin_orbit_eV_per_atom": -0.663, "band_gap_with_spin_orbit_eV": 0.0, "states_at_fermi_level_with_spin_orbit_per_eV_per_atom": 0.23, "dimensions_of_bonding": 3, "is_polar": false, "nearest_neighbours_Å": {"Pt–Zn": 2.5, "Ca–Pt": 3.08}, "neighbours": {"Ca": "6 Pt (4 at 3.08 and 2 at 3.28 Å) and 10 Zn (4 at 3.15, 2 at 3.59 and 4 at 3.61 Å)", "Pt": "5 Zn (1 at 2.50, 2 at 2.53 and 2 at 2.59 Å), 3 Pt (1 at 2.94 and 2 at 3.23 Å) and 3 Ca (2 at 3.08 and 1 at 3.28 Å)", "Zn1": "4 Pt at 2.50 Å, 4 Zn at 2.72 Å and 4 Ca at 3.59 Å", "Zn2": "4 Pt at 2.59 Å, 4 Zn (2 at 2.69 and 2 at 2.72 Å) and 4 Ca at 3.61 Å", "Zn3": "4 Pt at 2.53 Å, 2 Zn at 2.69 Å and 4 Ca at 3.15 Å"}, "lowest_mixture_of_other_formulas": [{"formula": "CaPt2Zn3", "space_group": "P6/mmm", "share_of_atoms": 0.818, "formation_energy_eV_per_atom": -0.729, "structure_is_by_analogy": true}, {"formula": "CaPt2Zn", "space_group": "R-3m", "share_of_atoms": 0.182, "formation_energy_eV_per_atom": -0.917, "structure_is_by_analogy": true}], "energy_above_that_mixture_meV_per_atom": 74}, "notes_on_the_results": {"notes": ["No lower state came from starting with parallel spins.", "Its electrons could fill whole bands, but these overlap the next by at least 1.14 eV."]}, "run_times": {"relaxation_and_ground_state": ["The learned potential PET-MAD, first guess at the structure, which DFT may not use (11 atoms): 12 s on 4 vCPUs (AMD EPYC).", "Our DFT code, r²SCAN single point, 5 runs (11 atoms): from 12 s (48 k-points, spin-polarised) to 30 s (480 k-points) on 4 vCPUs (AMD EPYC), summing to 99 s.", "Our DFT code, r²SCAN relaxation, 2 runs (11 atoms, 5 steps): 9 s (192 k-points) and 19 s (480 k-points) on 16 vCPUs (AMD EPYC).", "Our DFT code, r²SCAN single point with band energies (11 atoms, 240 k-points, bands at 200 k-points): 12 s on 16 vCPUs (AMD EPYC).", "Our DFT code, r²SCAN single point with density of states (11 atoms, 96 k-points, 768-point k-mesh for the density of states): 11 s on 16 vCPUs (AMD EPYC).", "Our DFT code, r²SCAN+SOC single point with density of states (11 atoms, 96 k-points, 768-point k-mesh for the density of states): 29 s on 16 vCPUs (AMD EPYC).", "Together these used 29 vCPU-minutes."]}}